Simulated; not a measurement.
{"material": "amorphous Si₂₂Te₇₈ oxide", "family": "optical oxide films and glasses", "design": {"base": "Te", "second": "Si", "second_percent": 22, "third": null, "third_percent": 0, "fourth": null, "fourth_percent": 0}, "nominal_atomic_percent": {"O": 66.67, "Si": 7.33, "Te": 26.0}, "method": "One cell of this glass, which learned potentials quenched from the melt and DFT then relaxed. One cell's values scatter about the glass's. Springs kept the hot anions from pairing. So fast a quench leaves more disorder than a real glass has, and the composition may really crystallise or unmix. VASP then calculated the cells in r²SCAN+rVV10 at one k-point, without spin. A cell counts as relaxed if no force is over 0.15 eV/Å. A learned potential proposes how the ions follow a strain or a field, and directions in which it slides are pinned. That can leave one cell's modulus a fifth too high. The moduli are Voigt's averages, an upper bound. Neighbours are counted within 1.32 times the cation's usual distance to its three nearest anions, and their means are over the cations. The mean bond length averages each kind of bond's median. The formation energy is from the elements' crystals and molecules, whose runs had their own cutoff and k-meshes, with no correction. The electrons' responses are plain r²SCAN's. The spectrum is of independent electrons on a finer mesh, with the empty bands raised by HSE06's shift. Tauc's line is fitted where α is 30,000 to 200,000 per cm, and no gap is given where it ends well below the cells' lowest transitions. The index is at 633 nm, from ε∞ in a finite field, with that spectrum's dispersion.", "check_against_measurements": {"summary": "Against measurements on dense films and bulk glasses of oxides and oxynitrides, this method's mean error, and its root-mean-square error in a change, were: density 1% low and 5% (45 cases); Young's modulus 18% low and 21% (29 cases); index 1% high and 3% (34 cases); dielectric constant κ 3% low and 37% (76 cases); Tauc gap 13% low and 23% (31 cases, and 1 with no value). Over amorphous materials of all sorts, they were 1% high and 2% for 50 bond lengths, and 1% high and 13% for 53 coordination numbers. No formation energy or thermal conductivity was compared.", "properties": {"density": {"bar": "met", "least_change_taken_as_resolved": "12%"}, "Young's modulus": {"bar": "missed, with an error in a change of 21% (23% among films), against a bar of 11% and 64% for predicting no change", "least_change_taken_as_resolved": "26%"}, "refractive index": {"bar": "missed, with an error in a change of 4.1% among films, against a bar of 3.5% and 19% for predicting no change", "least_change_taken_as_resolved": "7%"}, "dielectric constant κ": {"bar": "missed, with an error in a change of 37% (45% among films), against a bar of 15% and 90% for predicting no change", "least_change_taken_as_resolved": "57%"}, "Tauc gap": {"bar": "missed, with an error in a change of 23%, against a bar of 9% and 39% for predicting no change", "least_change_taken_as_resolved": "26%"}, "mean bond length": {"bar": "missed, with an error in a change of 2.7% among films, against a bar of 2% and 22% for predicting no change", "least_change_taken_as_resolved": "4%"}, "mean coordination number": {"bar": "missed, with an error in a change of 13% (15% among films), against a bar of 10% and 69% for predicting no change", "least_change_taken_as_resolved": "17%"}}}, "atoms_in_the_cell": {"O": 66, "Si": 7, "Te": 26}, "density_g_per_cm3": 4.936, "youngs_modulus_gpa": 44.109, "mean_coordination": 4.0, "mean_bond_length_angstrom": 1.902, "formation_energy_ev_per_atom": -1.456, "static_dielectric_constant": 16.285, "refractive_index": 2.027, "tauc_gap_ev": 3.578, "bulk_modulus_gpa": 32.733, "shear_modulus_gpa": 17.292, "electronic_dielectric_constant": 3.899, "hse06_gap_between_levels_at_gamma_ev": 3.822, "failures": [], "structure_from_the_learned_potential": {"cubic_cell_side_angstrom": 11.363, "positions_angstrom": {"O": [[2.915, 2.015, 1.655], [8.968, 5.037, 6.406], [5.665, 7.538, 7.47], [1.93, 2.882, 4.321], [10.545, 8.891, 6.029], [6.763, 4.505, 7.866], [2.884, 6.913, 8.056], [4.066, 4.097, 2.66], [7.4, 6.953, 5.448], [11.035, 4.645, 4.895], [5.822, 5.729, 3.765], [7.035, 3.032, 10.402], [7.312, 3.348, 3.19], [6.973, 8.239, 0.543], [6.532, 9.08, 3.705], [7.236, 9.711, 9.564], [9.668, 9.111, 8.604], [4.81, 1.677, 3.472], [5.483, 11.083, 1.544], [4.96, 6.901, 9.922], [1.339, 10.525, 6.175], [1.003, 7.138, 10.214], [3.348, 0.456, 7.288], [9.22, 0.232, 10.156], [7.874, 2.144, 8.006], [6.825, 0.206, 4.108], [0.725, 3.832, 0.712], [10.943, 3.951, 7.609], [10.659, 0.533, 7.371], [7.135, 9.388, 6.18], [10.09, 3.49, 2.684], [3.279, 6.4, 3.756], [4.76, 8.094, 2.24], [9.402, 6.642, 0.627], [8.834, 5.606, 3.706], [9.713, 2.58, 5.793], [6.178, 0.613, 10.201], [5.633, 5.914, 1.06], [11.057, 0.677, 4.614], [5.457, 2.575, 1.017], [8.698, 0.255, 5.754], [5.98, 0.396, 7.028], [1.278, 1.928, 6.643], [3.611, 11.316, 10.595], [2.958, 8.865, 0.582], [4.979, 2.606, 8.245], [2.306, 6.29, 1.233], [4.498, 9.77, 6.037], [2.17, 4.492, 6.808], [8.674, 1.656, 1.06], [4.829, 4.459, 10.353], [1.251, 1.222, 11.085], [2.441, 0.079, 3.811], [1.15, 9.078, 8.215], [1.157, 10.037, 10.514], [11.262, 5.92, 2.657], [4.196, 4.4, 5.291], [4.735, 9.996, 8.619], [9.664, 9.613, 0.386], [0.304, 10.637, 2.083], [8.867, 10.744, 2.454], [0.412, 8.089, 1.299], [0.013, 6.838, 7.183], [1.574, 3.268, 9.261], [9.527, 6.419, 9.066], [7.279, 5.748, 10.357]], "Si": [[4.623, 10.85, 7.241], [4.351, 2.588, 2.2], [10.228, 4.065, 6.166], [10.133, 0.998, 5.909], [5.683, 5.726, 10.843], [10.316, 4.914, 3.452], [4.281, 5.143, 3.854]], "Te": [[6.512, 7.303, 2.129], [9.576, 7.502, 7.37], [4.569, 6.136, 8.152], [5.705, 8.188, 5.577], [2.206, 8.489, 9.815], [1.339, 0.338, 7.703], [8.685, 2.161, 2.965], [2.179, 10.935, 0.508], [2.832, 7.782, 2.319], [1.038, 8.592, 6.358], [8.073, 10.139, 4.569], [8.064, 3.886, 9.039], [1.126, 1.243, 3.366], [5.052, 11.097, 3.327], [2.099, 2.926, 11.271], [10.421, 9.26, 2.139], [6.269, 2.307, 6.945], [8.29, 11.13, 0.558], [7.434, 5.126, 4.955], [0.33, 6.21, 0.735], [5.34, 10.27, 10.427], [2.913, 2.885, 5.946], [8.534, 10.715, 8.595], [1.082, 4.863, 8.356], [8.49, 7.41, 10.564], [5.183, 2.43, 10.435]]}}, "structure_relaxed_by_dft": {"cubic_cell_side_angstrom": 11.542, "positions_angstrom": {"O": [[3.004, 2.022, 1.645], [9.038, 4.912, 6.635], [5.72, 7.768, 7.581], [1.781, 2.931, 4.342], [10.687, 9.041, 6.351], [6.85, 5.162, 8.258], [2.991, 7.031, 8.199], [4.352, 4.089, 2.483], [7.454, 6.993, 5.598], [11.076, 4.813, 4.977], [5.929, 5.714, 3.855], [7.197, 3.095, 10.295], [7.48, 3.3, 3.202], [7.087, 8.662, 0.765], [6.715, 9.295, 3.734], [7.277, 9.941, 9.659], [9.718, 9.241, 8.848], [4.979, 1.652, 3.369], [5.771, 11.211, 1.613], [5.113, 6.972, 9.968], [1.397, 10.552, 6.363], [1.029, 7.165, 10.428], [3.407, 0.431, 7.413], [9.292, 0.24, 10.308], [7.861, 2.463, 7.755], [6.948, 0.198, 4.257], [0.831, 3.79, 0.597], [11.218, 3.984, 7.626], [10.893, 0.512, 7.421], [7.314, 9.531, 6.236], [10.219, 3.63, 2.713], [3.416, 6.361, 3.585], [4.73, 8.439, 2.607], [9.592, 7.015, 0.648], [8.872, 5.679, 3.81], [10.014, 2.574, 5.805], [6.223, 0.657, 10.358], [5.314, 6.5, 1.034], [11.26, 0.587, 4.674], [5.54, 2.424, 0.833], [8.877, 0.273, 5.81], [6.055, 0.368, 7.347], [1.36, 1.843, 6.639], [3.692, 11.484, 10.894], [3.06, 8.85, 0.649], [5.094, 2.941, 7.845], [2.19, 6.366, 1.299], [4.664, 9.935, 6.202], [2.35, 4.331, 6.889], [8.882, 1.665, 1.089], [4.987, 4.544, 10.742], [1.272, 1.077, 11.389], [2.494, 0.225, 3.985], [1.189, 9.169, 8.469], [1.275, 10.084, 10.75], [11.284, 6.097, 2.697], [4.146, 4.289, 5.119], [4.723, 10.171, 8.844], [9.893, 9.954, 0.416], [0.367, 10.708, 2.196], [8.998, 10.944, 2.523], [0.375, 8.235, 1.262], [11.468, 7.0, 7.552], [1.542, 3.027, 9.32], [9.496, 6.594, 9.338], [7.355, 5.934, 11.0]], "Si": [[4.671, 10.989, 7.439], [4.496, 2.539, 2.09], [10.373, 4.089, 6.244], [10.344, 0.978, 5.966], [5.704, 5.932, 11.12], [10.386, 5.055, 3.511], [4.398, 5.096, 3.738]], "Te": [[6.449, 7.659, 2.198], [9.685, 7.659, 7.62], [4.699, 6.279, 8.22], [5.843, 8.374, 5.724], [2.246, 8.498, 10.014], [1.375, 0.323, 7.768], [8.918, 2.212, 2.984], [2.249, 11.004, 0.557], [2.846, 7.848, 2.364], [0.985, 8.645, 6.647], [8.246, 10.33, 4.626], [8.153, 4.066, 8.888], [1.105, 1.237, 3.444], [5.244, 11.243, 3.353], [2.154, 2.78, 11.438], [10.593, 9.406, 2.13], [6.282, 2.154, 6.705], [8.45, 11.327, 0.633], [7.46, 5.211, 5.023], [0.282, 6.363, 0.769], [5.438, 10.494, 10.602], [2.973, 2.791, 5.831], [8.648, 10.885, 8.781], [1.254, 4.63, 8.424], [8.495, 7.53, 10.803], [5.375, 2.561, 10.476]]}}, "run_times": ["melt and quench on the learned potential PET-MAD-S 1.6 (with VASP's single points, to correct its pressure), 6 runs (99 to 102 atoms): 3,096 to 5,848 s each on 4 vCPUs (AMD EPYC, Intel Xeon).", "r²SCAN+rVV10 relaxation in VASP, 6 runs (99 to 102 atoms): 457 to 1,050 s each on 16 vCPUs (AMD EPYC, Intel Xeon).", "r²SCAN response to a field in VASP, 4 runs (99 to 102 atoms): 812 to 2,603 s each on 16 vCPUs (AMD EPYC, Intel Xeon).", "r²SCAN response to a field in VASP (again, by damped steps, as the Born charges had missed their sum rule) (99 atoms): 2,524 s on 16 vCPUs (Intel Xeon).", "r²SCAN+rVV10 force constants in VASP, 4 runs (99 to 102 atoms): 335 to 624 s each on 16 vCPUs (AMD EPYC, Intel Xeon).", "r²SCAN+rVV10 elastic constants in VASP, 5 runs (99 to 102 atoms): 904 to 1,732 s each on 16 vCPUs (AMD EPYC, Intel Xeon).", "HSE06 levels in VASP, 4 runs (99 to 102 atoms): 130 to 209 s each on 16 vCPUs (AMD EPYC, Intel Xeon).", "r²SCAN optical spectrum in VASP, 4 runs (99 to 102 atoms): 353 to 874 s each on 16 vCPUs (AMD EPYC, Intel Xeon).", "r²SCAN+rVV10 elastic constants in VASP, with no result: 943 s on 16 vCPUs (AMD EPYC)."]}